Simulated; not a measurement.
{"material": "amorphous SiO₂/largely crystalline HfO₂ with an oxide layer of 50% Ge and 50% In", "family": "dipole layers between amorphous silica and largely crystalline hafnia", "design": {"dopant": "In", "codopant": "Ge", "share": 50}, "added_cations_1e14_per_cm2": {"Ge": 3.63, "In": 3.63}, "method": "Learned potentials made this structure. NEP89 quenched the two films, and PET-MAD relaxed them, and then, with every mass set to 25 u, melted the middle of the stack at 5000 K, held it at 3200 K for 4.5 ps, cooled it to 1400 K in 9 ps and then to 100 K, and relaxed it. r²SCAN at 500 eV (PAW, Γ point, dipole correction) then relaxed it for up to 12 steps, towards 0.12 eV/Å. Atoms tagged 0 stayed where the potentials put them, and those tagged 2 moved as one body. The undoped stacks' and crystalline oxides' values were calculated beforehand in the DFT code, with the same PAW files. A threshold shift is the vacuum step of a blank, which is the same stack with a layer of HfO₂, less this stack's.", "check_against_measurements": "This method missed its check: for six elements, differences between mean shifts were 0.32 V off, where 0.25 was allowed and predicting no change gives 0.44. That supports a large change's direction, and not its size. The other quantities are unchecked. No measured shift was compared for Ge. No measured shift was compared for In.", "limits": "There is no silicon channel, gate metal or fixed charge, and the layer was put at the interface by hand. The potentials have no explicit long-range electrostatics. PET-MAD's energies favour large dipoles more than r²SCAN's do, so it probably exaggerates differences between layers. The slab's free faces can set its gap. The melt's height is fixed by an assumed volume for each oxide, which the added thickness mostly repeats.", "note": "This is one small glass. Its step scatters from glass to glass by 0.6 to 1.2 V, depending on the layer, so only the mean of many is a prediction. A state's shares are as the DFT code divides it among the atoms, and another division would give other shares.", "zero_of_the_shifts": "The blank only adds HfO₂ to HfO₂, which should shift nothing, yet its vacuum step lies 0.26 ± 0.05 V from that of the stack with no layer, for an unknown cause. So the zero of these shifts is unsure by about that much, and those from the blank were mostly more negative than the measured ones. This layer's mean shift is negative from the blank and positive from the stack with no layer, so the calculation doesn't show which way it moves a threshold.", "threshold_shift_of_all_cells_V": {"mean": -0.031, "standard_error": 0.067, "cells": 126, "mean_from_the_stack_with_no_layer": 0.234}, "r2SCAN": {"vacuum_step_hafnia_less_silica_eV": -2.571, "slab_gap_eV": 1.925, "highest_filled_state_shares": {"O": 0.95, "Si": 0.04, "Hf": 0.0, "Ge": 0.0, "In": 0.0}, "lowest_empty_state_shares": {"O": 0.55, "Si": 0.02, "Hf": 0.09, "Ge": 0.03, "In": 0.32}, "threshold_shift_V": 2.024, "largest_force_left_eV_per_angstrom": 0.059, "dopants": {"Ge": {"effective_coordination_number": 3.96, "oxygen_bond_angstrom": 1.752, "share_of_its_oxygens_on_Si": 0.47, "share_of_its_oxygens_on_Hf": 0.4}, "In": {"effective_coordination_number": 4.55, "oxygen_bond_angstrom": 2.136, "share_of_its_oxygens_on_Si": 0.28, "share_of_its_oxygens_on_Hf": 0.67}}, "Si_O_Si_bridges": 42, "oxygens_on_one_Si": 13, "O_O_bonds": 0}, "structure_from_the_learned_potentials": {"cell_angstrom": [10.5, 10.5, 29.0], "elements": "O O Si Si O O O O O Si O O O Si Si Si O O Si O Si O O Si O Si O Si O O O O O O O Si Si O Si O Si Si Si O O O Si Si O Si O O O O Si O O Si O O O O O O Si O O O O O Si O Hf O O O O Hf Hf Hf O O O O O Hf O Hf O Hf O O O O Hf Hf O O Hf O O O Hf Hf Hf O O O O Hf O O Hf O O Hf Hf O O O O O O O O Hf O Hf O O O O Hf O O O Hf Hf O Hf O O Hf O Ge O In O Ge O O In O Ge O O O O O In O O O Ge In O", "tags": "0101110001010011111010110011101101100000001000010100000110111011010100112212122211112121211122221212111212221122211211221221111211121221222112121111111111111111111111", "positions_angstrom": [[4.548, 9.423, 6.236], [9.758, 3.47, 9.296], [1.286, 8.733, 8.845], [0.369, 2.393, 9.733], [8.145, 4.758, 17.181], [3.731, 1.805, 10.85], [8.358, 1.677, 8.406], [8.595, 7.397, 7.7], [8.01, 4.345, 7.512], [3.894, 6.429, 10.152], [7.079, 8.586, 5.747], [10.188, 1.199, 10.598], [4.397, 6.359, 8.623], [4.321, 5.8, 7.127], [3.552, 8.47, 12.342], [3.15, 1.086, 12.172], [9.086, 7.936, 10.643], [7.734, 5.962, 9.65], [1.148, 6.635, 13.356], [0.946, 1.65, 8.388], [9.313, 6.81, 9.37], [2.76, 8.645, 8.158], [5.933, 1.24, 9.642], [3.784, 3.019, 14.639], [8.089, 6.135, 5.52], [7.242, 4.876, 6.167], [6.644, 6.537, 15.092], [4.692, 2.308, 9.619], [3.779, 10.088, 12.393], [6.336, 0.711, 5.264], [3.513, 7.884, 10.837], [2.524, 5.576, 10.152], [6.229, 2.314, 7.304], [1.248, 5.078, 17.573], [4.735, 4.224, 14.288], [0.662, 1.818, 6.778], [0.393, 9.435, 6.17], [3.767, 2.085, 8.238], [6.037, 2.273, 5.706], [2.039, 2.406, 6.202], [8.977, 3.139, 7.975], [6.831, 1.205, 8.304], [0.488, 0.007, 11.303], [0.237, 0.528, 5.872], [6.647, 10.227, 7.683], [4.456, 2.57, 5.565], [3.451, 2.866, 6.821], [9.101, 8.287, 12.191], [1.895, 8.942, 5.729], [1.107, 5.048, 10.739], [9.952, 2.892, 6.693], [6.951, 3.549, 5.195], [3.434, 4.455, 7.103], [9.718, 8.455, 5.577], [8.378, 7.651, 6.112], [5.445, 3.756, 9.76], [1.288, 3.407, 10.613], [3.227, 8.516, 6.584], [10.014, 9.694, 12.377], [1.251, 5.431, 12.343], [1.567, 0.758, 12.229], [3.613, 6.975, 6.256], [7.241, 4.416, 12.02], [7.28, 3.164, 15.294], [6.135, 9.835, 6.186], [10.165, 5.609, 10.306], [0.512, 7.299, 9.022], [10.143, 7.418, 13.316], [0.296, 9.447, 7.784], [5.799, 5.492, 6.56], [8.682, 3.892, 15.908], [1.265, 9.552, 10.265], [1.511, 0.141, 22.276], [5.346, 8.895, 21.796], [6.266, 1.979, 17.757], [0.143, 0.144, 23.748], [7.201, 7.383, 17.639], [9.348, 1.89, 23.376], [1.511, 7.141, 22.274], [9.348, 8.889, 23.378], [1.418, 6.133, 14.854], [9.441, 9.029, 19.49], [8.079, 10.383, 17.842], [4.025, 6.835, 19.446], [5.391, 7.144, 23.755], [5.023, 7.167, 17.55], [8.203, 0.14, 23.804], [0.435, 5.178, 19.458], [2.623, 1.891, 21.992], [7.752, 5.424, 19.078], [2.533, 8.747, 18.112], [6.851, 0.414, 15.347], [0.144, 7.144, 23.749], [8.203, 3.641, 23.803], [4.096, 8.889, 23.38], [6.76, 7.141, 22.281], [2.096, 7.998, 13.095], [0.096, 5.396, 21.791], [0.683, 1.367, 16.591], [7.871, 1.891, 21.992], [7.67, 8.395, 12.892], [6.911, 0.22, 20.157], [4.651, 4.99, 19.871], [1.511, 3.641, 22.275], [8.671, 6.757, 16.328], [8.202, 7.14, 23.805], [5.392, 0.143, 23.753], [7.872, 5.392, 21.992], [9.203, 4.31, 19.714], [2.358, 1.913, 19.378], [7.874, 8.89, 21.992], [5.392, 3.643, 23.755], [4.095, 5.39, 23.381], [4.021, 3.157, 19.373], [2.579, 1.347, 17.451], [4.096, 1.89, 23.382], [0.473, 8.201, 18.37], [7.078, 7.076, 20.185], [0.097, 8.895, 21.792], [5.345, 5.396, 21.797], [9.853, 2.843, 16.108], [0.143, 3.642, 23.747], [2.951, 3.642, 23.803], [9.543, 6.561, 18.346], [0.24, 10.24, 17.761], [5.64, 1.809, 19.624], [1.638, 3.706, 20.178], [6.76, 0.14, 22.281], [0.342, 2.065, 18.537], [6.468, 3.768, 20.148], [1.166, 7.049, 19.968], [2.951, 0.14, 23.803], [6.246, 8.321, 14.397], [0.096, 1.896, 21.79], [2.624, 8.891, 21.988], [1.348, 0.222, 20.163], [9.347, 5.391, 23.377], [6.76, 3.641, 22.281], [5.345, 1.896, 21.797], [9.991, 0.508, 19.477], [10.441, 7.877, 16.36], [2.95, 7.14, 23.802], [7.343, 8.887, 19.231], [2.623, 5.391, 21.99], [2.232, 5.23, 16.151], [8.922, 5.166, 14.924], [0.374, 9.154, 14.642], [3.66, 6.113, 16.546], [6.236, 1.917, 16.048], [3.338, 2.116, 13.39], [5.162, 5.99, 11.071], [3.399, 10.024, 16.648], [5.394, 8.926, 18.631], [8.275, 10.217, 16.146], [9.727, 0.298, 15.362], [5.751, 5.354, 18.292], [8.117, 8.613, 15.476], [3.987, 0.598, 19.727], [4.926, 8.742, 15.988], [3.733, 8.954, 19.918], [4.758, 7.883, 13.216], [4.57, 1.884, 15.576], [1.804, 10.45, 15.372], [6.548, 5.027, 10.528], [6.605, 4.86, 13.844], [2.478, 3.569, 15.499]]}, "structure_after_r2SCAN": {"cell_angstrom": [10.5, 10.5, 29.0], "elements": "O O Si Si O O O O O Si O O O Si Si Si O O Si O Si O O Si O Si O Si O O O O O O O Si Si O Si O Si Si Si O O O Si Si O Si O O O O Si O O Si O O O O O O Si O O O O O Si O Hf O O O O Hf Hf Hf O O O O O Hf O Hf O Hf O O O O Hf Hf O O Hf O O O Hf Hf Hf O O O O Hf O O Hf O O Hf Hf O O O O O O O O Hf O Hf O O O O Hf O O O Hf Hf O Hf O O Hf O Ge O In O Ge O O In O Ge O O O O O In O O O Ge In O", "tags": "0101110001010011111010110011101101100000001000010100000110111011010100112212122211112121211122221212111212221122211211221221111211121221222112121111111111111111111111", "positions_angstrom": [[4.548, 9.423, 6.236], [9.753, 3.487, 9.293], [1.286, 8.733, 8.845], [0.374, 2.421, 9.716], [8.49, 4.924, 16.916], [3.741, 1.86, 10.813], [8.358, 1.677, 8.406], [8.595, 7.397, 7.7], [8.01, 4.345, 7.512], [3.91, 6.405, 10.144], [7.079, 8.586, 5.747], [10.203, 1.237, 10.603], [4.397, 6.359, 8.623], [4.321, 5.8, 7.127], [3.626, 8.502, 12.28], [3.202, 1.11, 12.12], [9.125, 8.013, 10.53], [7.748, 6.003, 9.613], [1.206, 6.661, 13.272], [0.946, 1.65, 8.388], [9.314, 6.834, 9.319], [2.76, 8.645, 8.158], [5.941, 1.257, 9.645], [3.964, 3.114, 14.469], [8.089, 6.135, 5.52], [7.242, 4.876, 6.167], [6.77, 6.658, 14.995], [4.71, 2.331, 9.584], [3.846, 10.115, 12.3], [6.336, 0.711, 5.264], [3.528, 7.863, 10.811], [2.54, 5.56, 10.098], [6.229, 2.314, 7.304], [1.61, 5.208, 17.423], [4.801, 4.363, 14.008], [0.662, 1.818, 6.778], [0.393, 9.435, 6.17], [3.767, 2.085, 8.238], [6.037, 2.273, 5.706], [2.039, 2.406, 6.202], [8.977, 3.139, 7.975], [6.831, 1.205, 8.304], [0.533, 0.049, 11.259], [0.237, 0.528, 5.872], [6.647, 10.227, 7.683], [4.456, 2.57, 5.565], [3.451, 2.866, 6.821], [9.205, 8.286, 12.083], [1.895, 8.942, 5.729], [1.121, 5.06, 10.705], [9.952, 2.892, 6.693], [6.951, 3.549, 5.195], [3.434, 4.455, 7.103], [9.718, 8.455, 5.577], [8.378, 7.651, 6.112], [5.469, 3.778, 9.676], [1.297, 3.416, 10.599], [3.227, 8.516, 6.584], [10.092, 9.707, 12.33], [1.354, 5.44, 12.297], [1.617, 0.762, 12.215], [3.613, 6.975, 6.256], [7.292, 4.391, 11.902], [7.517, 3.399, 15.034], [6.135, 9.835, 6.186], [10.17, 5.629, 10.318], [0.512, 7.299, 9.022], [10.223, 7.415, 13.159], [0.296, 9.447, 7.784], [5.799, 5.492, 6.56], [8.96, 4.087, 15.6], [1.306, 9.58, 10.244], [1.84, 0.289, 22.001], [5.675, 9.043, 21.522], [6.624, 2.162, 17.508], [0.472, 0.292, 23.474], [7.543, 7.526, 17.412], [9.678, 2.038, 23.101], [1.84, 7.289, 22.0], [9.678, 9.037, 23.104], [1.545, 6.187, 14.762], [9.763, 9.21, 19.237], [8.406, 10.528, 17.564], [4.346, 6.963, 19.152], [5.72, 7.292, 23.48], [5.351, 7.288, 17.27], [8.532, 0.288, 23.529], [0.739, 5.351, 19.237], [2.952, 2.039, 21.717], [8.069, 5.57, 18.797], [2.826, 8.905, 17.868], [7.154, 0.62, 15.082], [0.473, 7.292, 23.474], [8.532, 3.789, 23.528], [4.425, 9.037, 23.105], [7.089, 7.289, 22.006], [2.152, 8.073, 13.05], [0.425, 5.544, 21.517], [0.989, 1.572, 16.293], [8.2, 2.039, 21.718], [7.75, 8.386, 12.722], [7.249, 0.386, 19.881], [4.975, 5.123, 19.594], [1.84, 3.789, 22.0], [8.995, 6.94, 16.064], [8.532, 7.288, 23.531], [5.721, 0.291, 23.478], [8.201, 5.54, 21.717], [9.505, 4.469, 19.47], [2.656, 2.069, 19.115], [8.203, 9.038, 21.718], [5.721, 3.791, 23.48], [4.424, 5.538, 23.106], [4.337, 3.296, 19.108], [2.879, 1.518, 17.206], [4.425, 2.038, 23.107], [0.783, 8.384, 18.114], [7.412, 7.218, 19.923], [0.426, 9.043, 21.517], [5.674, 5.544, 21.523], [10.115, 3.021, 15.79], [0.472, 3.79, 23.472], [3.28, 3.79, 23.528], [9.888, 6.724, 18.078], [0.572, 10.422, 17.489], [5.95, 1.95, 19.351], [1.946, 3.859, 19.922], [7.09, 0.288, 22.006], [0.637, 2.256, 18.244], [6.784, 3.91, 19.88], [1.491, 7.226, 19.728], [3.28, 0.288, 23.529], [6.403, 8.414, 14.214], [0.425, 2.044, 21.515], [2.954, 9.039, 21.714], [1.636, 0.396, 19.887], [9.676, 5.539, 23.102], [7.089, 3.789, 22.006], [5.674, 2.044, 21.522], [10.276, 0.693, 19.149], [10.722, 8.11, 16.098], [3.279, 7.288, 23.527], [7.669, 9.034, 18.964], [2.952, 5.539, 21.716], [2.519, 5.34, 15.964], [9.175, 5.385, 14.65], [0.704, 9.344, 14.366], [3.951, 6.249, 16.275], [6.55, 2.109, 15.798], [3.425, 2.114, 13.346], [5.185, 5.965, 11.054], [3.678, 10.212, 16.433], [5.723, 9.042, 18.393], [8.562, 10.373, 15.855], [10.029, 0.455, 15.111], [6.069, 5.478, 18.013], [8.326, 8.759, 15.231], [4.305, 0.735, 19.445], [5.195, 8.934, 15.814], [4.04, 9.088, 19.637], [4.832, 7.925, 13.155], [4.874, 2.069, 15.384], [2.114, 10.633, 15.138], [6.571, 5.03, 10.438], [6.678, 5.036, 13.668], [2.68, 3.644, 15.373]]}, "run_times": ["melt and quench of 2 cells with the learned potential PET-MAD, 64 runs (166 atoms): 2,093 to 8,731 s each on 4 vCPUs (AMD EPYC, Intel Xeon).", "r²SCAN relaxation, 128 runs (166 atoms): 123 to 1,197 s each on 16 vCPUs (AMD EPYC, Intel Xeon).", "HSE06 single point, 4 runs (166 atoms): 577 to 977 s each on 16 vCPUs (AMD EPYC, Intel Xeon)."]}